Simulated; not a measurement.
{"formula": "HfRuPtAl", "space_group": "I-4m2", "property": "optical response and colour of a metal", "method": {"name": "r²SCAN", "program": "dft", "known_error": "In our tests on 21 metals, its reflectance near 633 nm missed the measured one by 4 percentage points in the median, but by 19 to 28 in copper, TiN and AuAl₂, and in an earlier test by 38 in VN."}, "notes": ["The spectrum is that of independent particles, without local fields or spin–orbit coupling. The free electrons' damping isn't calculated, but taken as 0.1 eV. The transitions between bands are smeared by 0.1 eV, and their lifetimes, which would smooth peaks and dips, are left out.", "A reflectance is a flat surface's at normal incidence, and the colour is that of its mirror reflection in daylight. They and ε are means over polarisations. The film is free-standing and has that mean ε, and the sunlight is AM1.5G. The sphere is far smaller than the wavelength, and a value for a range is a mean over photon energy. The dip is the lowest clear local minimum from 390 to 750 nm, and its place is only rough.", "The lowest plasmon is taken as the first energy at which ε₁ rises through zero with an ε₂ under 2, or under 5 if that zero is sharp. The strongest peak of energy loss can lie far higher. Over 8 eV ε₁ often grazes zero, so the plasmon can be many eV wide, and another zero could have counted. Its energy hasn't been tested against measurement."], "caution": "Some of these results are doubtful; see the notes after them.", "values": {"unscreened_plasma_energy_of_free_electrons_eV": 4.94, "least_unscreened_plasma_energy_over_polarisations_eV": 1.03, "polarisation_of_plasmon_and_onset": "along c", "lowest_plasmon_eV": 19.33, "interband_onset_eV": null, "reflectance_percent": {"450 nm": 44, "550 nm": 47, "633 nm": 52, "650 nm": 53}, "permittivity_at_633_nm": {"ε1": 14, "ε2": 18}, "dip_in_reflectance": {"wavelength_nm": 440, "reflectance_percent": 43}, "interband_ε2": {"0.5 eV": 9.4, "0.75 eV": 11, "1 eV": 12, "1.25 eV": 12, "1.5 eV": 12, "2 eV": 19, "3 eV": 16, "5 eV": 12}, "colour_CIELAB": {"L*": 75, "a*": 2, "b*": 4, "C*": 4}, "sunlight_absorbed_by_an_opaque_piece_percent": 44, "daylight_through_a_10_nm_film_percent": 22, "width_of_hyperbolic_range_eV": 1.55, "absorption_of_a_small_sphere_in_water_um2_per_um3": {"400 to 700 nm": 13, "700 to 1350 nm": 3.1}, "mean_interband_ε2_from_800_to_2500_nm": 12}, "structure": {"cell": {"a": 4.251, "c": 6.939}, "sites": [["Hf", "2a", 0, 0, 0], ["Ru", "2c", 0, 0.5, 0.25], ["Pt", "2d", 0, 0.5, 0.75], ["Al", "2b", 0, 0, 0.5]], "relaxed_in": "r²SCAN", "starting_structure": "a calculated one from the Alexandria database"}, "ground_state": {"method": "r²SCAN", "program": "dft", "energy_above_hull_meV_per_atom": 66, "magnetic_order": "none"}, "notes_on_the_results": {"notes": ["The free electrons' plasma energy is 4.94 eV (1.0 across c and 8.4 along c). The plasmon is given for light polarised along c, where the crystal conducts best. That polarisation's ε₁ first rises through zero at 2.15 eV, but with an ε₂ of 6.5 that is too damped to count as a plasmon. The lowest zero that is sharp, or has little loss, is the plasmon at 19.33 eV.", "Up to 8 eV, the mean ε₂ of the transitions between bands has a local peak of 21 at 2.2 eV. For light polarised along c, the ε₂ of the transitions between bands is already over 1 at 0.3 eV, the lowest energy that is looked at, so no onset is given. A clear window, in which it stays under 1 just above the plasmon, is looked for only where the plasmon lies under 5 eV.", "At 633 nm, by axis, ε is 22 + 24i across c and −3.4 + 5.9i along c. Depending on the polarisation, it reflects 53% across c and 50% along c, a contrast of 3 points.", "Between 0.5 and 5 eV, a small sphere of it in water absorbs with its most prominent peak at 1.97 eV, where its cross-section for each volume is 15 μm² per μm³ and ε is −3.2 + 5.9i for the polarisation that absorbs most. By 5 eV that cross-section has risen further, to 38. The sphere's plasmon needs ε₁ near −3.5 and a small ε₂.", "From 0.3 eV, the lowest energy that is looked at, to 1.85 eV the crystal is hyperbolic: ε₁ is negative for one polarisation and positive for another, and in both larger in size than ε₂. The loss matters least at 0.40 eV, where ε is 30 + 13i across c and −404 + 106i along c. Its upper end is set by the negative ε₁, and just beyond it ε is −5.5 + 5.7i along c.", "Its free electrons move almost only along one direction. Such a metal often opens a gap by a Peierls distortion, which needs a larger cell or less symmetry than the relaxation allows.", "The remaining notes are on the crystal's structure and ground state.", "The crystal's relaxation began in space group F-43m with 4 atoms in the primitive cell, and didn't keep that symmetry."]}, "run_times": {"this_property": ["r²SCAN single point with independent-particle optics (4 atoms, 10×10×10 k-mesh, 67 bands, k·p interpolation between the k-points): 86 s on 4 vCPUs (Intel Xeon)."]}}